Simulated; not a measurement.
{"formula": "AgCuZnGeTe4", "space_group": "I-4", "property": "dielectric response", "method": {"name": "r²SCAN perturbation theory for the field, and r²SCAN+rVV10 finite displacements for the vibrations, at 0 K", "program": "dft", "known_error": "In our tests against measurements, in r²SCAN, electronic permittivities were typically 5% off (81 crystals)."}, "notes": ["HSE06, or a U, can also open a gap in a crystal that is really a metal, and an insulator's response then doesn't apply to it.", "The remaining notes are on the crystal's structure and ground state.", "The ground state's two gaps alone don't show whether spin–orbit coupling has inverted the bands.", "r²SCAN+rVV10 puts Cu's and Ag's filled d levels too high, so such a compound's gap is typically 0.6 to 1.1 eV too narrow, and can close."], "structure": {"cell": {"a": 6.098, "c": 12.204}, "sites": [["Ag", "2a", 0, 0, 0], ["Cu", "2b", 0, 0, 0.5], ["Zn", "2c", 0, 0.5, 0.25], ["Ge", "2d", 0, 0.5, 0.75], ["Te", "8g", 0.2345, 0.2393, 0.6236]], "relaxed_in": "r²SCAN+rVV10", "starting_structure": "a calculated one from the Open Quantum Materials Database"}, "values": {"static_permittivity": null, "electronic_permittivity": null, "ionic_permittivity": null, "refractive_index": null, "principal_refractive_indices": null, "birefringence": null, "reflectance_below_the_gap": null, "electronic_polarisability_Å3_per_formula_unit": null, "static_permittivity_tensor": null, "electronic_permittivity_tensor": null, "born_charges_e": null, "infrared_active_frequencies_cm-1": null, "permittivity_that_each_adds": null, "other_optical_frequencies_cm-1": null, "highest_polar_longitudinal_frequency_cm-1": null}, "ground_state": {"method": "r²SCAN+rVV10", "program": "dft", "energy_above_hull_meV_per_atom": 25, "magnetic_order": "none"}, "notes_on_the_results": {"notes": ["No permittivity is given. In r²SCAN+rVV10 the crystal has no gap, so it screens a steady field completely.", "The crystal has no gap in r²SCAN+rVV10, and a separate run found one of 0.36 eV in HSE06. Band gap in HSE06, with spin–orbit coupling: 0.13 eV, against 0.36 eV without it."]}}